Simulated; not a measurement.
{"formula": "AgHfSi2O7", "space_group": "C2", "property": "magnetic ground state among collinear orders", "method": {"name": "r²SCAN", "program": "dft", "known_error": "On insulators without a U in our tests, it told rightly whether a magnet has a net moment or is an antiferromagnet in 124 of 135, missed measured ordered moments by 0.4 μB on average, and gave an order to 9 of 22 that really have none. Its competing phases and elements may have used any of our builds. Put on one zero, their energies agreed within 0.13 meV per atom in nine of ten, but about one magnetic run in fifty ended in another state."}, "notes": ["The moments are spins alone, and a site's is that within a sphere whose radius is about 0.4 of its atom's shortest bond.", "A label such as O2 counts that element's sites, in the structure's order.", "The values with spin–orbit coupling rest on a further run, with no atom moved and the spins started along c. All the others leave it out."], "caution": "Some of these results are doubtful; see the notes after them.", "structure": {"cell": {"a": 6.818, "b": 8.541, "c": 4.752, "beta": 103.63}, "sites": [["Ag", "2a", 0, 0, 0], ["Hf", "2a", 0, 0.617, 0], ["Si", "4c", 0.204, 0.2898, 0.414], ["O", "2b", 0, 0.229, 0.5], ["O", "4c", 0.1215, 0.8006, 0.2857], ["O", "4c", 0.1699, 0.4562, 0.2519], ["O", "4c", 0.2444, 0.6532, 0.8011]], "relaxed_in": "r²SCAN", "starting_structure": "a calculated one from the Open Quantum Materials Database"}, "values": {"magnetic_order": "antiferromagnetic", "kind_of_order_is_decided_in_this_method": true, "net_moment_μB_per_formula_unit": 0.0, "site_moments_μB": {"Ag": [0.48, -0.48], "O2": [0.08, -0.08], "O4": [0.08, -0.08]}, "with_spin_orbit": {"sizes_of_spin_moments_μB": {"Ag": 0.47}}, "without_it_on_the_same_k_points": {"sizes_of_spin_moments_μB": {"Ag": 0.48}}, "list_of_orders": [{"order": "the ground state's order (spins opposed in none of the Ag–Ag pairs at 4.75 Å and all at 5.46 Å)", "energy_meV_per_magnetic_atom": -5.7}, {"order": "spins opposed in all of the Ag–Ag pairs at 4.75 Å and none at 5.46 Å", "energy_meV_per_magnetic_atom": -5.6}, {"order": "spins opposed in all of the Ag–Ag pairs at 4.75 Å and half at 5.46 Å", "energy_meV_per_magnetic_atom": -3.1}, {"order": "spins opposed in none of the Ag–Ag pairs at 4.75 Å and half at 5.46 Å", "energy_meV_per_magnetic_atom": -2.9}, {"order": "parallel spins", "energy_meV_per_magnetic_atom": 0}]}, "ground_state": {"method": "r²SCAN", "program": "dft", "energy_above_hull_meV_per_atom": 63}, "notes_on_the_results": {"notes": ["By their coarse meshes of k-points, the list's energies can be several meV off.", "Spins are parallel out to 4.75 Å, and opposed in all of the Ag–Ag pairs at 5.46 Å and in all at 6.69 Å. The spins form alternating (010) layers, 4.3 Å apart.", "This is the lowest state found from seven collinear starts. The list's distances and energies, per Ag, are from rougher runs with fewer k-points, on the structure relaxed from parallel spins. With the full k-points, and relaxed only where that promised a gain, this state lies 5.7 meV per Ag below parallel spins. Relaxing this order promised next to no gain, so its structure is the one to which the parallel start relaxed. The list leaves out further states, from −0.2 up.", "Without a U, the gap in r²SCAN of a compound with moments on an open d shell can be several times too narrow."]}}